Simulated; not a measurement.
{"formula": "Y2NiIr", "space_group": "Amm2", "property": "orbital make-up of the electronic states", "method": {"name": "r²SCAN, with Löwdin's projections of the states", "program": "our DFT code", "known_error": "In our tests on 61 crystals, our DFT code and VASP agreed within 0.05 eV on a centre and 1 point on a share nine times in ten, but another choice of orbitals often changes a share by 10 to 60% of itself, and typically moves a centre by 0.1 eV, or by 0.3 for an early metal's d and 0.7 for a metal's p."}, "notes": ["Our DFT code projects the states on free atoms' orbitals, made orthogonal by Löwdin's method, and our own script averages over energy, so counts and shares are approximate.", "A shell's centre is the mean energy of the middle 80% of its filled states, over all its element's atoms, and its marks are the means around their 10% and 90% points. Its count includes its share of the bonds, so a formally empty shell has one too.", "Energies are from the Fermi level, and states are counted down to −12 eV, or −17 for Y 4d. A shell may have gaps between its marks, so its centre is a mean and needn't be a level. Weight in a distant band can pull a mark far out, and the centre too.", "Densities of states are of both spins, and are converged to about 5%, except beside narrow peaks and in dips. Those at the Fermi level are averaged over about 0.1 eV, so beside a steep edge they take in its tail.", "The rest of the states lies in shells that aren't named, such as most elements' outer s, or in no orbital, as between the atoms. Most metals' empty p shells aren't projected on, so their neighbours' counts and shares take in part of that weight.", "The d shell of Y is wide enough to take in part of the neighbours' states, so its weight in the filled states and at the Fermi level can be too high.", "These states are calculated without spin–orbit coupling, which would split Ir 5d."], "caution": "The crystal's structure or ground state is in some doubt; see the notes after the results.", "values": {"filled_shells": {"Y 4d": {"electrons_per_atom": 2.0, "centre_eV": -2.35, "lower_mark_eV": -4.1, "upper_mark_eV": -0.6}, "Ni 3d": {"electrons_per_atom": 8.9, "centre_eV": -1.76, "lower_mark_eV": -3.2, "upper_mark_eV": -0.9}, "Ir 5d": {"electrons_per_atom": 8.2, "centre_eV": -2.65, "lower_mark_eV": -3.7, "upper_mark_eV": -1.0}}, "states_at_the_fermi_level_per_eV_per_atom": 0.59, "mean_states_per_eV_per_atom_in_ranges_from_the_fermi_level": {"−1.5 to 0 eV": 1.28, "−0.3 to 0 eV": 0.54, "0 to 0.3 eV": 0.73, "0 to 1.5 eV": 0.85}, "shares_at_the_fermi_level_percent": {"Y 4d": 43, "Ni 3d": 16, "Ir 5d": 15, "the rest": 26}, "states_at_the_fermi_level_per_eV_per_atom_of_its_element": {"Y 4d": 0.51, "Ni 3d": 0.37, "Ir 5d": 0.35}}, "structure": {"cell": {"a": 4.041, "b": 3.931, "c": 10.496}, "sites": [["Y", "2a", 0, 0, 0], ["Y", "2b", 0.5, 0, 0.2866], ["Ni", "2a", 0, 0, 0.7158], ["Ir", "2b", 0.5, 0, 0.5717]], "relaxed_in": "r²SCAN", "starting_structure": "a calculated one from the Alexandria database"}, "ground_state": {"method": "r²SCAN", "program": "our DFT code", "energy_above_hull_meV_per_atom": 22, "magnetic_order": "none"}, "notes_on_the_results": {"notes": ["Within 1.5 eV of the Fermi level the density of states, per eV and atom and averaged over about 0.1 eV, is highest (3.05) at the lower end of that range. Within 1.5 eV of the Fermi level it is lowest (0.24) at −0.50 eV.", "The remaining notes are on the crystal's structure and ground state.", "Another structure of this formula, one from OQMD in space group P2_1/m, lies 16 meV per atom below the crystal."]}, "run_times": {"this_property": ["Our DFT code, r²SCAN single point with density of states (4 atoms, 900 k-points, 5,184-point k-mesh for the density of states): 30 s on 16 vCPUs (Intel Xeon)."]}}